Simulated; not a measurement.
{"formula": "SrIn2Se4", "space_group": "Fddd", "property": "self-trapping of a carrier as a small polaron", "of": {"carrier": "hole"}, "method": {"name": "r²SCAN+rVV10 supercell at one k-point, searched from several distortions in PBEsol, with the carrier's self-interaction avoided by taking its energy from an orbital of the distorted, neutral cell and its forces from a run with a twentieth of it, and corrected for the cell's size", "program": "VASP 6.6.1, with our DFT code for the permittivities, and pydefect 0.10.1 for the correction", "known_error": "In 34 cases in oxides and halides, of which only three were free holes, it agreed with measurement on whether a carrier traps itself."}, "notes": ["A starting distortion around a single atom was calculated for Se, and for no other element. A lower state may have been missed, since the starting structures covered three of the four sites of Se.", "Only a few of the crystal's bonds and sites were distorted, so a trap elsewhere isn't ruled out.", "The remaining notes are on the crystal's structure and ground state.", "The gap in r²SCAN+rVV10 is typically 20 to 30% too narrow, by our tests."], "caution": "Some of these results are doubtful; see the notes after them.", "structure": {"origin_choice": 2, "cell": {"a": 13.551, "b": 21.907, "c": 21.977}, "sites": [["Sr", "8a", 0.125, 0.125, 0.125], ["Sr", "8b", 0.125, 0.125, 0.625], ["Sr", "16f", 0.125, 0.3722, 0.125], ["In", "32h", 0.0883, 0.0001, 0.9458], ["In", "32h", 0.1248, 0.2506, 0.4888], ["Se", "32h", 0.0014, 0.0901, 0.4999], ["Se", "32h", 0.0012, 0.3409, 0.2498], ["Se", "32h", 0.0094, 0.0014, 0.1577], ["Se", "32h", 0.0178, 0.2514, 0.5889]], "relaxed_in": "r²SCAN+rVV10", "starting_structure": "a calculated one from the Materials Project"}, "values": {"trapping_energy_eV": 0.0}, "ground_state": {"method": "r²SCAN+rVV10", "program": "our DFT code", "energy_above_hull_meV_per_atom": 0, "magnetic_order": "none"}, "notes_on_the_results": {"notes": ["The supercell has 56 atoms, and its images lie 12.9 Å apart. In that cell, at one mean-value k-point, away from Γ, VASP relaxed five starting distortions with PBEsol, and then with r²SCAN+rVV10 the lowest that stayed localised and the likeliest that didn't. In r²SCAN+rVV10, at that k-point, the undistorted cell's highest filled orbital is 89% on Se and 10% on In, counting only what lies within spheres about the atoms.", "No self-trapped hole was found. Held on a pair of Se that were 4.04 Å apart, it costs 0.08 eV more than a free hole at the valence-band top, and is on the verge of spreading out. So the trapping energy is given as 0, though that cost is within this method's error. A large polaron, wider than the cell, isn't ruled out."]}, "run_times": {"this_property": ["Our DFT code, r²SCAN single point, 2 runs (56 atoms): 53 s (2×2×2 k-mesh) and 74 s (3×3×3 k-mesh) on 4 vCPUs (Intel Xeon 6975P-C).", "Our DFT code, r²SCAN single point with band energies, 2 runs (56 atoms, 2×2×2 k-mesh): 3.6 min (bands at 14 k-points) and 6.0 min (bands at 12 k-points) on 4 vCPUs.", "Our DFT code, r²SCAN DFPT Γ-point phonons, permittivity and Born charges with their ground state (56 atoms, 16 k-points, further k-points of its own for the field's response): 14 min on 16 vCPUs (AMD EPYC).", "pydefect, finite-size charge corrections, 3 runs: 2 to 3 s each on 4 vCPUs (Intel Xeon), summing to 7 s."]}}